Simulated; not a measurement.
{"formula": "CuTeSe", "space_group": "P2_13", "property": "relaxed structure and formation energy", "method": {"name": "r²SCAN", "program": "dft", "known_error": "On compounds other than oxides and halides in our tests, it missed measured formation enthalpies by 0.06 eV per atom and volumes by 1.6% on average. Its competing phases and elements may have used any of our builds. Put on one zero, their energies agreed within 0.13 meV per atom in nine of ten, but about one magnetic run in fifty ended in another state."}, "notes": ["A learned potential took the relaxation's first steps, and DFT finished it. No distortion of lower symmetry was looked for, except any that an order of spins or orbitals brings, so the crystal may be unstable against one.", "The values with spin–orbit coupling rest on a further run, with no atom moved. All the others leave it out.", "The hull is built from a list of measured and predicted phases of these elements, in the same method. Most of those were relaxed by a learned potential and then loosely by DFT, which in a few left the potential's cell as it was.", "In our tests the cohesive energies of 22 transition metals missed by 0.4 eV per atom on average, and a compound carries its elements' errors in proportion.", "The states at the Fermi level are averaged over about 0.1 eV.", "The formation energy is relative to fcc Cu, trigonal Te and trigonal Se.", "Our list of phases has no other structure of this formula, so none was compared.", "The relaxed crystal is itself among the listed phases, one from the Materials Project."], "structure": {"cell": {"a": 6.392}, "sites": [["Cu", "4a", 0.0106, 0.0106, 0.0106], ["Te", "4a", 0.3811, 0.3811, 0.3811], ["Se", "4a", 0.6118, 0.6118, 0.6118]], "relaxed_in": "r²SCAN", "before_relaxation": {"source": "a calculated one from the Materials Project", "space_group": "P2_13", "cell": {"a": 6.4}, "sites": [["Cu", "4a", 0.0102, 0.0102, 0.0102], ["Te", "4a", 0.3799, 0.3799, 0.3799], ["Se", "4a", 0.6164, 0.6164, 0.6164]]}}, "values": {"formation_energy_eV_per_atom": -0.062, "energy_above_hull_meV_per_atom": 74, "cohesive_energy_eV_per_atom": 2.96, "band_gap_eV": 0.0, "states_at_fermi_level_per_eV_per_atom": 0.66, "unenhanced_sommerfeld_coefficient_mJ_per_K2_per_mol_of_atoms": 1.56, "density_g_per_cm3": 6.87, "volume_Å3_per_atom": 21.76, "magnetic_order": "none", "formation_energy_with_spin_orbit_eV_per_atom": -0.062, "band_gap_with_spin_orbit_eV": 0.0, "states_at_fermi_level_with_spin_orbit_per_eV_per_atom": 0.67, "dimensions_of_bonding": 3, "is_polar": false, "nearest_neighbours_Å": {"Te–Se": 2.55, "Cu–Se": 2.62}, "neighbours": {"Cu": "3 Se at 2.62 Å and 3 Te at 2.73 Å [CuSe₃Te₃ octahedron, angles 84 to 97°]", "Te": "1 Se at 2.55 Å and 3 Cu at 2.73 Å", "Se": "1 Te at 2.55 Å and 3 Cu at 2.62 Å"}, "lowest_mixture_of_other_formulas": [{"formula": "CuSe", "space_group": "P-3m1", "share_of_atoms": 0.667, "formation_energy_eV_per_atom": -0.203, "structure_is_from": "our own calculations"}, {"formula": "Te", "share_of_atoms": 0.333}], "energy_above_that_mixture_meV_per_atom": 74}, "measured": ["Measured on CuSeTe (phase not stated): band gap 0 eV (a metal, no gap)."], "notes_on_the_results": {"notes": ["Through its 3 Se, Cu shares corners with 6 Cu (Cu–Se–Cu 115°). That count leaves out Te.", "No lower state came from starting with parallel or opposed spins."]}, "run_times": {"relaxation_and_ground_state": ["The learned potential PET-MAD, first guess at the structure, which DFT may not use (12 atoms): 8 s on 4 vCPUs (AMD EPYC).", "r²SCAN single point, 11 runs: from 8 s (12 atoms, 128 k-points, light settings) to 3.0 min (24 atoms, 4×4×4 k-mesh, spin-polarised, light settings) on 4 vCPUs, summing to 11 min.", "r²SCAN relaxation (12 atoms, 128 k-points, 5 steps): 19 s on 4 vCPUs (Intel Xeon 6975P-C).", "r²SCAN single point with band energies (12 atoms, 250 k-points, bands at 60 k-points): 29 s on 4 vCPUs (Intel Xeon 6975P-C).", "r²SCAN single point with density of states (12 atoms, 5×5×5 k-mesh, 10×10×10 k-mesh for the density of states): 36 s on 4 vCPUs (Intel Xeon 6975P-C).", "r²SCAN+SOC single point with density of states (12 atoms, 5×5×5 k-mesh, 10×10×10 k-mesh for the density of states): 70 s on 4 vCPUs (Intel Xeon 6975P-C).", "Together these used 55 vCPU-minutes."]}}